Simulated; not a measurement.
{"step": "Ir(acac)2* → Ir(acac)* + acac*", "abbreviations": {"acac": "acetylacetonate, C5H7O2"}, "face": "Ir(111)", "about": "Part of a network of reactions for the thermal atomic layer deposition of Ir on itself. The slab was cut from the crystal at rev-vdW-DF2's lattice (a = 3.859 Å), and is 11.1 Å thick, with its lowest 67% of atoms held. In rev-vdW-DF2's tests of this slab with Cl, CO and an adatom, a finer k-mesh than the energies' moved an energy of adsorption by up to 0.02 eV (1.0%), a wider cell (where the site was the same) by 0.05 eV (2.3%), and more held layers by 0.06 eV (2.9%), where the percentages are of those energies' mean size.", "method": "Plane-wave PAW DFT in our DFT code. rev-vdW-DF2 made the structures and vibrations, from starts that learned potentials proposed, and r²SCAN+rVV10, optB88-vdW and RPBE are single points on those structures. optB88-vdW is close kin to rev-vdW-DF2, so their agreement shows little, and RPBE has no dispersion, so it binds large fragments too weakly. A star marks what is adsorbed. Each fragment is alone in its cell on a clean face, where a film that grows is crowded and rough. Energies are electronic, with no zero-point energy unless they say so. The slab is Ir150, with its lowest 100 atoms held, in a cell of 1.61 nm² by 30 Å, with a dipole correction. Its k-mesh is 2×2 shifted for structures and 3×3 shifted for energies, which are extrapolated from a Gaussian smearing of 0.2 eV. Each energy had a search for lower electronic states. rev-vdW-DF2's also tested for a magnet, and the other methods have spin only where it found one. Wavenumbers are with the slab held still, so by the reduced mass the stretch of a bond to one of its atoms is too low, by up to about half where that atom is much the lighter. Reactants and products are each at their lowest found, and apart, from runs that aren't among those timed here. Atoms count as bonded within 1.22 times the sum of their covalent radii plus 0.1 Å, and hollows of different stacking aren't told apart.", "search": "The learned potential PET-MAD began 32 scans, and refined the lowest, which it also tried at 24 other places. Another learned potential climbed from 32 copies of the lowest tops. DFT tried 2 of the lowest paths, and a lower one may exist. Moves between sites and conformers are taken to be faster than the step. One calculator jumped between all these structures, which is the likely cause of any warning on its trajectory's energy.", "known_errors": ["Against 15 barriers of small molecules on Ru, Rh, Ir and NiAl, derived from measurements (three are those of functionals that match molecular beams, one of them RPBE), the mean absolute error was 0.41 eV (46% of the mean size) in rev-vdW-DF2, 0.50 (55%) in r²SCAN+rVV10, 0.35 (39%) in optB88-vdW and 0.16 (18%) in RPBE. On average rev-vdW-DF2 put the 7 from the gas 0.56 eV (77%) too low, the 5 splittings on the surface 0.29 eV (31%) too low and the 3 recombinations 0.28 eV (22%) too high. In rev-vdW-DF2, 29 differences between them of over 0.2 eV (0.87 on average) were 58% off, and 86% had the right sign. So rev-vdW-DF2 missed our pass mark (0.2 eV and 25%, with differences under 50% off and 85% right in sign). RPBE met it. Trends between faces are barely tested. No measured case had a halogen, a precursor or a large ligand, or was on Mo or a silicide.", "In all 26 whole reactions that were checked against tabulated enthalpies (of metal halides, carbonyls and RuO₄), all four methods put the way from the gaseous precursor to the film too far uphill, by a mean 1.6 to 1.9 eV a molecule (47% to 57% of the mean size). Their spread doesn't show this error, and how it's shared among the steps is unknown.", "A random 162 steps were searched again on PET-MAD alone, about three times as hard and from another seed. In rev-vdW-DF2 its top was over 0.1 eV lower (about 14% of a typical barrier) in 24, and that much higher in 11. Only 10 of the lower ones were converged saddles that lead to the products, and those were at most 0.5 eV lower.", "As a test of the program alone, VASP made r²SCAN+rVV10 single points on the same structures for 1099 steps of smaller fragments without spin. Its barriers differed from our DFT code's by a mean 0.004 eV (0.6% of their mean size), and by at most 0.03."], "outcome": "The top is a saddle that was converged on DFT's forces, with a negative curvature along its mode. DFT relaxations from its two sides gave the structures before and after it. Those could stop at 0.05 eV/Å, so either may be a shelf and no true minimum. It's the highest point of a path of several stages, not all of which DFT followed. The saddle's mode hardly changes the reacting Ir–O distance, so it's mainly another motion, such as a turn, a slide or an approach to the slab. An earlier saddle, 0.38 eV lower in rev-vdW-DF2, changes how the reactants are bound, and this top is from a further search that began beyond it.", "top_above_the_reactants_eV": {"rev-vdW-DF2": 0.94, "r²SCAN+rVV10": 1.04, "optB88-vdW": 0.96, "RPBE": 0.54, "range": "0.50 eV, 57% of their mean size (0.10 eV without RPBE)"}, "reaction_energy_eV": {"rev-vdW-DF2": -0.17, "r²SCAN+rVV10": -0.15, "optB88-vdW": 0.03, "RPBE": -0.38, "range": "0.41 eV, 225% of their mean size (0.20 eV without RPBE)", "signs": "too near zero to tell"}, "rates": {"about": "By transition-state theory, at kT/h over the highest in free energy of the top and the two sides, with no tunnelling, diffusion or count of equivalent paths. Where two fragments meet, a constant is per site, and is to be multiplied by both coverages. The adsorbate's atoms vibrate harmonically on a rigid slab, with imaginary modes and those under 50 cm⁻¹ raised to that, which understates the entropy of what is loosely bound.", "°C": [200, 300, 400], "forward": {"rev-vdW-DF2_zero_point_change_to_the_top_eV": -0.09, "rev-vdW-DF2_prefactor_over_the_top_at_300_°C_per_s": "4.8e+14", "log10_rate_constant_per_s": {"rev-vdW-DF2": [5.5, 7.2, 8.4], "r²SCAN+rVV10": [4.4, 6.3, 7.7], "optB88-vdW": [5.3, 7.1, 8.3], "RPBE": [9.8, 10.7, 11.4], "range": [5.4, 4.4, 3.7], "range_without_RPBE": [1.1, 0.9, 0.7]}}, "backward": {"rev-vdW-DF2_zero_point_change_to_the_top_eV": -0.01, "rev-vdW-DF2_prefactor_over_the_top_at_300_°C_per_s": "5.4e+14", "log10_rate_constant_per_s": {"rev-vdW-DF2": [2.9, 5.0, 6.5], "r²SCAN+rVV10": [2.1, 4.4, 6.0], "optB88-vdW": [4.8, 6.6, 7.9], "RPBE": [4.9, 6.7, 7.9], "range": [2.8, 2.3, 1.9], "range_without_RPBE": [2.7, 2.2, 1.9]}}}, "in_rev-vdW-DF2": {"apart": {"Ir(acac)2*": "Ir to 1 Ir; C to 1 Ir (×2)", "Ir(acac)*": "Ir to 3 Ir; C to 1 Ir; O to 1 Ir", "acac*": "O to 1 Ir (×2); C to 1 Ir (×2)"}, "along_the_path": {"before": {"eV_against_the_top_on_the_structures_mesh": -0.65, "parting_Ir1–O15_Å": 2.17, "bonded": "Ir to 3 Ir; O to 1 Ir; C to 1 Ir (×2)"}, "top": {"eV_against_the_top_on_the_structures_mesh": 0.0, "parting_Ir1–O15_Å": 2.88, "bonded": "Ir to 4 Ir; O to 1 Ir; C to 1 Ir (×2)"}, "after": {"eV_against_the_top_on_the_structures_mesh": -0.05, "parting_Ir1–O15_Å": 3.06, "bonded": "Ir to 3 Ir; O to 1 Ir (×2); C to 1 Ir (×2)"}}, "at_the_top": {"bonds_to_the_slab_Å": {"Ir1–Ir(s)": [2.42, 2.43, 2.81, 2.92], "O7–Ir(s)": [2.13], "C8–Ir(s)": [2.17], "C22–Ir(s)": [2.2]}, "own_bonds_Å": {"C2–C6": 1.5, "C6–O7": 1.25, "C6–C8": 1.48, "C8–C10": 1.5, "C10–C11": 1.51, "C10–O15": 1.25, "C16–C20": 1.5, "Ir1–O21": 2.15, "C20–O21": 1.26, "C20–C22": 1.48, "C22–C24": 1.48, "C24–C25": 1.5, "Ir1–O29": 2.14, "C24–O29": 1.26}, "bader_charge_e": -0.14, "bader_charges_e": {"Ir1": 0.46, "C2": 0.01, "C6": 0.85, "O7": -1.06, "C8": -0.12, "C10": 0.88, "C11": -0.0, "O15": -1.12, "C16": 0.01, "C20": 0.82, "O21": -1.06, "C22": -0.11, "C24": 0.82, "C25": 0.0, "O29": -1.06}, "work_function_eV": {"clean": 5.75, "with_it": 4.16}, "d_band_centre_of_the_bonded_atoms_when_clean_eV": -2.13, "largest_move_of_a_slab_atom_Å": 0.37, "wavenumbers_cm-1": "76i 36 47 50 69 78 90 96 101 103 106 122 128 130 150 159 164 168 200 222 229 235 252 265 302 363 371 440 456 467 487 541 544 588 593 654 656 808 860 872 873 943 954 959 972 976 985 999 1001 1016 1026 1124 1150 1180 1206 1285 1305 1327 1329 1335 1341 1393 1394 1394 1398 1413 1415 1415 1417 1488 1505 1520 1544 2920 2925 2929 2932 2976 2983 2987 2991 2993 3011 3043 3053 3053 3060", "structure_Å": "Ir1 0.00 0.00 1.87; C2 5.14 0.88 3.96; H3 4.74 1.85 4.28; H4 6.21 1.00 3.72; H5 5.07 0.14 4.77; C6 4.45 0.41 2.72; O7 3.66 1.21 2.16; C8 4.68 -0.98 2.27; H9 5.62 -1.37 2.70; C10 3.54 -1.86 2.68; C11 3.89 -3.17 3.35; H12 4.84 -3.58 2.97; H13 4.01 -2.96 4.43; H14 3.08 -3.89 3.22; O15 2.34 -1.53 2.57; C16 -1.58 3.59 3.63; H17 -2.10 3.50 4.60; H18 -2.23 4.17 2.96; H19 -0.62 4.10 3.77; C20 -1.36 2.22 3.07; O21 -0.21 1.70 3.17; C22 -2.50 1.47 2.50; H23 -3.44 2.02 2.60; C24 -2.59 0.11 3.08; C25 -3.89 -0.37 3.64; H26 -4.09 0.16 4.59; H27 -4.71 -0.12 2.94; H28 -3.86 -1.45 3.82; O29 -1.57 -0.63 3.18; Ir(s) -0.80 -1.35 0.01; Ir(s) -2.06 1.18 0.37; Ir(s) 1.97 -1.19 0.08; Ir(s) 0.74 1.36 0.00; Ir(s) 3.41 1.19 0.05; Ir(s) 4.77 -1.19 0.12"}}, "notes": ["Whatever has over nine atoms other than H is in a wider cell than the rest. Each energy is taken against its own cell's clean slab."], "run_times": ["a search for a fragment's poses with the learned potential PET-MAD (179 atoms): 831 s on 16 vCPUs (AMD EPYC).", "a search for a step's saddles with the learned potential PET-MAD, 2 runs (179 atoms): 3,579 to 4,384 s each on 16 vCPUs (AMD EPYC).", "rev-vdW-DF2 search for a saddle and its ends in our DFT code, with the learned potential PET-MAD choosing the steps, 2 runs (179 atoms): 2,567 to 3,779 s each on 16 vCPUs (AMD EPYC).", "rev-vdW-DF2 relaxation of a slab in our DFT code (150 atoms): 177 s on 16 vCPUs (AMD EPYC).", "a run of our DFT code that needed more memory, 2 runs (150 to 179 atoms): 260 to 433 s each on 16 vCPUs (AMD EPYC).", "rev-vdW-DF2 single point on a slab in our DFT code, with a search for lower electronic states, 2 runs (150 to 179 atoms): 962 to 1,210 s each on 32 vCPUs (AMD EPYC).", "r²SCAN+rVV10 single point on a slab in our DFT code, with a search for lower electronic states, 2 runs (150 to 179 atoms): 475 to 1,038 s each on 16 vCPUs (AMD EPYC).", "optB88-vdW single point on a slab in our DFT code, with a search for lower electronic states, 2 runs (150 to 179 atoms): 189 to 333 s each on 16 vCPUs (AMD EPYC).", "RPBE single point on a slab in our DFT code, with a search for lower electronic states, 2 runs (150 to 179 atoms): 123 to 283 s each on 16 vCPUs (AMD EPYC).", "rev-vdW-DF2 single point on a slab in our DFT code, with a search for lower electronic states (150 atoms): 111 s on 16 vCPUs (AMD EPYC).", "searches for saddles and their ends with a learned potential, and not DFT (179 atoms): 32 s on one shared H100.", "rev-vdW-DF2 force constants of an adsorbate by finite differences in our DFT code, 5 runs (179 atoms): 2,651 to 3,276 s each on 16 vCPUs (AMD EPYC)."]}